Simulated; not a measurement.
{"material": "amorphous SiO₂/largely crystalline HfO₂ with an oxide layer of 75% Y and 25% Gd", "family": "dipole layers between amorphous silica and largely crystalline hafnia", "design": {"dopant": "Y", "codopant": "Gd", "share": 25}, "added_cations_1e14_per_cm2": {"Gd": 1.81, "Y": 5.44}, "method": "Learned potentials made this structure. NEP89 quenched the two films, and PET-MAD relaxed them, and then, with every mass set to 25 u, melted the middle of the stack at 5000 K, held it at 3200 K for 4.5 ps, cooled it to 1400 K in 9 ps and then to 100 K, and relaxed it. r²SCAN in VASP at 420 eV (PAW, Γ point, dipole correction) then relaxed it for up to 12 steps, towards 0.12 eV/Å. Atoms tagged 0 stayed where the potentials put them, and those tagged 2 moved as one body. A threshold shift is the vacuum step of a blank, which is the same stack with a layer of HfO₂, less this stack's. The learned potential is poor for open 4f shells, so it melted Y in place of Gd, and only the DFT relaxation tells the two apart. There Gd is trivalent, with its 4f electrons held in the core, so their levels are left out of the gap. Our DFT code has no PAW file of Eu, Gd or Yb with 4f in the core, so VASP calculated these cells. The undoped ones are our DFT code's.", "check_against_measurements": "This method missed its check: for six elements, differences between mean shifts were 0.32 V off, where 0.25 was allowed and predicting no change gives 0.44. That supports a large change's direction, and not its size. The other quantities are unchecked. Measured with Gd alone, in other stacks: about −0.35 V from a cap of unknown dose, though +0.11 V without the gate's silicon overlayer (Caraveo-Frescas et al., Applied Physics Letters, 2012). Measured with Y alone, in other stacks: −0.14 V for 0.1 nm of its oxide, and −0.22 V for 0.7 nm (Zheng et al., IEEE Transactions on Electron Devices, 2022).", "limits": "There is no silicon channel, gate metal or fixed charge, and the layer was put at the interface by hand. The potentials have no explicit long-range electrostatics. PET-MAD's energies favour large dipoles more than r²SCAN's do, so it probably exaggerates differences between layers. The slab's free faces can set its gap. The melt's height is fixed by an assumed volume for each oxide, which the added thickness mostly repeats.", "note": "This is one small glass. Its step scatters from glass to glass by 0.6 to 1.2 V, depending on the layer, so only the mean of many is a prediction. A state's shares are of its weight inside VASP's PAW spheres, and another division would give other shares.", "zero_of_the_shifts": "The blank only adds HfO₂ to HfO₂, which should shift nothing, yet its vacuum step lies 0.26 ± 0.05 V from that of the stack with no layer, for an unknown cause. So the zero of these shifts is unsure by about that much, and those from the blank were mostly more negative than the measured ones.", "threshold_shift_of_all_cells_V": {"mean": -0.417, "standard_error": 0.066, "cells": 128, "mean_from_the_stack_with_no_layer": -0.152}, "r2SCAN": {"vacuum_step_hafnia_less_silica_eV": -0.797, "slab_gap_eV": 4.258, "highest_filled_state_shares": {"Si": 0.0, "O": 0.95, "Hf": 0.05, "Y": 0.0, "Gd": 0.0}, "lowest_empty_state_shares": {"Si": 0.05, "O": 0.29, "Hf": 0.11, "Y": 0.37, "Gd": 0.18}, "threshold_shift_V": -1.055, "largest_force_left_eV_per_angstrom": 0.229, "dopants": {"Gd": {"effective_coordination_number": 4.39, "oxygen_bond_angstrom": 2.19, "share_of_its_oxygens_on_Si": 0.12, "share_of_its_oxygens_on_Hf": 0.5}, "Y": {"effective_coordination_number": 5.42, "oxygen_bond_angstrom": 2.253, "share_of_its_oxygens_on_Si": 0.38, "share_of_its_oxygens_on_Hf": 0.54}}, "Si_O_Si_bridges": 44, "oxygens_on_one_Si": 8, "O_O_bonds": 0}, "structure_from_the_learned_potentials": {"cell_angstrom": [10.5, 10.5, 29.0], "elements": "Si Si Si O O O O O Si O O O O O O O O O Si O Si O O O Si O O O O O Si O Si O O Si Si O Si Si Si O O O Si O O O Si O O Si O Si Si O O O O O O O O Si O O O Si Si O Si Si Hf O O Hf Hf O Hf O O O O O O Hf O Hf O Hf Hf O O Hf Hf O O O O Hf O O Hf O O O O Hf Hf Hf O Hf O O O O O Hf O O O O O Hf O Hf Hf O Hf O O O Hf O Hf O O O O O Hf O O O O Y O O O Y Y Gd O O Y O O O Y Gd O Y O O", "tags": "10100011001001011011010010101011010110001111011001101101000110010101100012212221222112122222121212221112112111221111212111212122111122222121112111111111111111111111", "positions_angstrom": [[5.357, 5.516, 11.324], [5.356, 6.507, 5.747], [5.543, 1.573, 9.122], [4.18, 5.397, 5.586], [1.628, 4.806, 5.515], [1.114, 8.47, 7.681], [5.073, 2.298, 10.553], [4.65, 4.176, 15.272], [8.049, 5.33, 5.959], [6.78, 2.412, 8.412], [3.016, 2.327, 12.238], [6.089, 2.103, 5.895], [2.906, 4.525, 7.81], [5.196, 2.103, 13.508], [0.042, 10.028, 5.882], [9.78, 5.722, 11.552], [3.611, 1.67, 15.738], [6.75, 5.894, 5.154], [3.002, 5.587, 9.047], [3.885, 9.578, 11.213], [1.043, 8.726, 6.089], [5.48, 8.066, 9.659], [2.514, 9.02, 5.53], [9.442, 9.755, 8.215], [0.431, 1.038, 9.473], [4.476, 9.098, 7.433], [2.453, 6.883, 14.143], [7.927, 3.803, 6.467], [6.367, 9.166, 11.833], [8.487, 1.21, 6.664], [8.512, 4.89, 10.937], [8.479, 1.272, 12.97], [0.017, 8.71, 8.839], [4.754, 5.939, 18.285], [3.513, 2.834, 5.873], [1.589, 2.79, 11.634], [9.299, 1.965, 11.805], [0.571, 7.324, 5.429], [4.574, 1.642, 6.246], [4.758, 7.742, 8.267], [4.59, 2.69, 12.076], [9.536, 1.348, 10.308], [5.95, 0.109, 9.659], [8.548, 3.422, 11.606], [0.358, 5.767, 5.868], [1.491, 2.116, 10.13], [0.747, 9.91, 9.804], [5.62, 6.753, 7.33], [9.351, 6.058, 8.393], [1.563, 5.605, 9.779], [8.859, 4.868, 9.356], [4.083, 9.208, 5.852], [6.976, 5.478, 11.067], [0.926, 5.811, 11.29], [9.804, 0.37, 7.086], [9.744, 7.379, 9.286], [4.896, 7.964, 5.128], [0.142, 5.61, 7.488], [4.504, 1.344, 7.851], [7.805, 4.528, 15.146], [1.506, 4.388, 11.9], [0.369, 1.413, 7.791], [4.37, 0.25, 5.429], [4.828, 2.552, 15.083], [9.456, 5.36, 5.132], [4.313, 5.373, 10.068], [3.315, 7.041, 8.434], [5.995, 8.116, 12.988], [5.346, 9.423, 10.585], [8.207, 6.273, 7.279], [3.06, 4.377, 6.187], [7.349, 2.369, 6.876], [6.469, 7.367, 18.525], [9.943, 5.087, 23.816], [6.446, 7.894, 23.871], [8.305, 9.908, 19.747], [1.197, 9.045, 23.44], [9.945, 10.337, 23.817], [8.194, 3.794, 23.445], [2.924, 3.584, 19.773], [1.195, 7.575, 22.05], [1.193, 5.05, 21.858], [2.944, 5.087, 23.811], [4.802, 8.587, 18.179], [1.354, 2.575, 17.799], [2.945, 1.211, 22.341], [0.119, 0.202, 17.759], [8.197, 9.044, 23.444], [6.442, 2.644, 23.872], [6.444, 1.208, 22.347], [1.194, 3.795, 23.44], [8.192, 2.323, 22.058], [6.478, 6.162, 20.206], [2.946, 6.461, 22.342], [8.214, 4.688, 19.738], [4.703, 10.3, 21.859], [6.391, 0.892, 20.291], [2.946, 7.897, 23.867], [4.7, 5.051, 21.86], [4.695, 3.794, 23.442], [5.074, 6.818, 12.331], [1.314, 5.902, 18.223], [1.178, 10.038, 19.424], [8.196, 7.574, 22.056], [4.973, 0.674, 18.132], [8.202, 8.435, 18.227], [8.194, 5.048, 21.861], [3.003, 7.316, 18.561], [9.951, 7.322, 18.437], [3.193, 2.016, 18.361], [4.697, 7.575, 22.053], [9.943, 1.208, 22.344], [2.973, 0.936, 20.086], [9.898, 6.097, 20.139], [1.989, 9.721, 14.806], [8.033, 0.754, 18.258], [8.194, 10.298, 21.862], [6.475, 1.995, 18.658], [6.444, 5.085, 23.819], [7.958, 3.294, 18.021], [2.991, 6.099, 20.239], [10.055, 8.828, 19.9], [1.193, 10.3, 21.858], [9.754, 2.003, 18.181], [9.948, 7.896, 23.868], [4.722, 9.931, 19.788], [4.698, 9.045, 23.442], [1.193, 2.324, 22.05], [1.211, 4.683, 19.757], [9.916, 7.199, 16.365], [6.471, 3.592, 20.05], [6.484, 8.877, 20.008], [6.446, 6.458, 22.345], [4.695, 2.325, 22.052], [9.944, 6.46, 22.343], [6.445, 10.335, 23.82], [2.946, 10.337, 23.81], [9.993, 3.602, 19.573], [2.943, 2.647, 23.866], [2.576, 0.117, 17.611], [4.69, 4.673, 19.821], [4.86, 3.271, 18.136], [9.945, 2.646, 23.869], [2.937, 8.856, 19.905], [4.845, 8.595, 14.088], [6.356, 4.526, 16.804], [0.328, 2.156, 12.454], [7.307, 7.54, 13.641], [6.252, 6.754, 16.336], [4.328, 6.401, 14.904], [8.135, 2.427, 14.762], [1.353, 7.833, 15.711], [9.773, 2.036, 16.064], [1.231, 8.354, 18.069], [2.71, 8.613, 12.748], [8.037, 5.889, 18.127], [9.973, 0.922, 20.117], [4.943, 4.264, 12.266], [4.131, 9.805, 16.33], [8.159, 6.624, 15.306], [6.226, 2.216, 15.917], [1.241, 1.008, 15.992], [1.398, 7.252, 11.762], [3.328, 7.595, 16.506]]}, "structure_after_r2SCAN": {"cell_angstrom": [10.5, 10.5, 29.0], "elements": "Si Si Si O O O O O Si O O O O O O O O O Si O Si O O O Si O O O O O Si O Si O O Si Si O Si Si Si O O O Si O O O Si O O Si O Si Si O O O O O O O O Si O O O Si Si O Si Si Hf O O Hf Hf O Hf O O O O O O Hf O Hf O Hf Hf O O Hf Hf O O O O Hf O O Hf O O O O Hf Hf Hf O Hf O O O O O Hf O O O O O Hf O Hf Hf O Hf O O O Hf O Hf O O O O O Hf O O O O Y O O O Y Y Gd O O Y O O O Y Gd O Y O O", "tags": "10100011001001011011010010101011010110001111011001101101000110010101100012212221222112122222121212221112112111221111212111212122111122222121112111111111111111111111", "positions_angstrom": [[5.404, 5.23, 11.156], [5.356, 6.507, 5.747], [5.569, 1.511, 9.093], [4.18, 5.397, 5.586], [1.628, 4.806, 5.515], [1.114, 8.47, 7.681], [4.965, 2.241, 10.43], [5.149, 3.278, 15.098], [8.049, 5.33, 5.959], [6.78, 2.412, 8.412], [3.006, 2.27, 12.27], [6.089, 2.103, 5.895], [2.906, 4.525, 7.81], [5.283, 1.537, 13.146], [0.042, 10.028, 5.882], [9.704, 5.53, 11.565], [4.132, 0.748, 15.54], [6.75, 5.894, 5.154], [2.964, 5.578, 9.041], [4.173, 9.419, 11.313], [1.043, 8.726, 6.089], [5.586, 8.031, 9.59], [2.514, 9.02, 5.53], [9.442, 9.755, 8.215], [0.499, 0.98, 9.418], [4.476, 9.098, 7.433], [3.224, 5.964, 13.628], [7.927, 3.803, 6.467], [6.731, 8.879, 11.709], [8.487, 1.21, 6.664], [8.523, 4.663, 10.816], [8.492, 0.831, 12.633], [0.017, 8.71, 8.839], [5.492, 4.728, 17.846], [3.513, 2.834, 5.873], [1.57, 2.643, 11.631], [9.277, 1.761, 11.634], [0.571, 7.324, 5.429], [4.574, 1.642, 6.246], [4.758, 7.742, 8.267], [4.596, 2.455, 11.999], [9.562, 1.278, 10.122], [6.076, 0.091, 9.688], [8.526, 3.202, 11.461], [0.358, 5.767, 5.868], [1.558, 2.012, 10.116], [0.796, 9.86, 9.785], [5.62, 6.753, 7.33], [9.351, 6.058, 8.393], [1.578, 5.718, 9.872], [8.989, 4.773, 9.279], [4.083, 9.208, 5.852], [6.966, 5.152, 10.772], [0.86, 5.686, 11.371], [9.804, 0.37, 7.086], [9.742, 7.373, 9.293], [4.896, 7.964, 5.128], [0.142, 5.61, 7.488], [4.504, 1.344, 7.851], [8.401, 3.52, 14.736], [1.415, 4.228, 11.851], [0.369, 1.413, 7.791], [4.37, 0.25, 5.429], [5.269, 1.668, 14.8], [9.456, 5.36, 5.132], [4.248, 5.203, 10.028], [3.315, 7.041, 8.434], [6.435, 7.688, 12.758], [5.597, 9.328, 10.603], [8.207, 6.273, 7.279], [3.06, 4.377, 6.187], [7.349, 2.369, 6.876], [7.17, 6.154, 18.119], [10.671, 3.709, 23.353], [7.174, 6.516, 23.409], [9.006, 8.626, 19.294], [1.924, 7.667, 22.978], [10.673, 8.959, 23.354], [8.921, 2.416, 22.982], [3.682, 2.302, 19.452], [1.923, 6.197, 21.587], [1.921, 3.673, 21.395], [3.671, 3.709, 23.349], [5.492, 7.347, 17.765], [2.013, 1.464, 17.669], [3.673, -0.167, 21.879], [0.803, -1.015, 17.347], [8.924, 7.666, 22.982], [7.169, 1.266, 23.41], [7.172, -0.17, 21.884], [1.922, 2.417, 22.977], [8.92, 0.946, 21.596], [7.175, 4.863, 19.77], [3.673, 5.083, 21.879], [8.9, 3.427, 19.306], [5.431, 8.922, 21.396], [7.107, -0.413, 19.831], [3.673, 6.519, 23.404], [5.428, 3.673, 21.397], [5.423, 2.417, 22.979], [5.3, 6.617, 12.028], [2.015, 4.6, 17.803], [1.871, 8.738, 18.984], [8.923, 6.196, 21.593], [5.661, -0.54, 17.708], [8.907, 7.191, 17.786], [8.922, 3.67, 21.399], [3.674, 6.023, 18.121], [10.629, 6.022, 17.998], [3.899, 0.813, 18.03], [5.425, 6.197, 21.591], [10.67, -0.169, 21.882], [3.745, -0.365, 19.7], [10.603, 4.777, 19.675], [2.621, 8.675, 14.558], [8.715, -0.486, 17.832], [8.922, 8.921, 21.399], [7.162, 0.766, 18.24], [7.172, 3.707, 23.356], [8.617, 2.043, 17.495], [3.728, 4.792, 19.772], [10.749, 7.525, 19.43], [1.921, 8.922, 21.395], [10.413, 0.742, 17.83], [10.676, 6.518, 23.405], [5.416, 8.666, 19.353], [5.426, 7.667, 22.98], [1.92, 0.946, 21.588], [1.9, 3.276, 19.254], [10.538, 5.92, 15.92], [7.199, 2.305, 19.617], [7.189, 7.598, 19.573], [7.174, 5.08, 21.883], [5.423, 0.948, 21.59], [10.672, 5.082, 21.881], [7.173, 8.957, 23.358], [3.674, 8.96, 23.348], [10.6, 2.291, 19.219], [3.67, 1.269, 23.403], [3.216, -1.036, 17.303], [5.408, 3.433, 19.382], [5.555, 2.056, 17.763], [10.673, 1.268, 23.406], [3.624, 7.568, 19.432], [5.444, 8.083, 13.99], [7.0, 3.47, 16.436], [0.272, 1.983, 12.375], [7.64, 6.789, 13.233], [6.971, 5.694, 15.9], [5.063, 5.41, 14.447], [8.801, 1.433, 14.66], [1.965, 6.662, 15.257], [10.546, 0.926, 15.759], [1.902, 7.07, 17.617], [3.223, 7.923, 12.578], [8.695, 4.656, 17.725], [10.672, -0.41, 19.697], [5.071, 4.036, 12.25], [4.781, 8.636, 16.03], [8.785, 5.624, 14.686], [6.731, 1.232, 15.423], [1.953, -0.075, 15.691], [1.252, 7.014, 12.159], [3.973, 6.388, 16.09]]}, "run_times": ["melt and quench of 2 cells with the learned potential PET-MAD, 64 runs (164 atoms): 2,762 to 4,802 s each on 4 vCPUs (AMD EPYC, Intel Xeon).", "r²SCAN relaxation in VASP, 128 runs (164 atoms): 996 to 7,577 s each on 16 vCPUs (AMD EPYC, Intel Xeon).", "HSE06 single point in VASP, 4 runs (164 atoms): 1,537 to 2,194 s each on 16 vCPUs (AMD EPYC, Intel Xeon)."]}